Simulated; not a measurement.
{"formula": "Ti3V2Mn3", "space_group": "Immm", "property": "relaxed structure and formation energy", "method": {"name": "r²SCAN", "program": "dft", "known_error": "On magnetic metals in our tests, it missed measured formation enthalpies by 0.08 eV per atom and volumes by 2% on average. Its competing phases and elements may have used any of our builds. Put on one zero, their energies agreed within 0.13 meV per atom in nine of ten, but about one magnetic run in fifty ended in another state."}, "notes": ["A learned potential took the relaxation's first steps, and DFT finished it. No distortion of lower symmetry was looked for, except any that an order of spins or orbitals brings, so the crystal may be unstable against one.", "The hull is built from a list of measured and predicted phases of these elements, in the same method. Most of those were relaxed by a learned potential and then loosely by DFT, which in a few left the potential's cell as it was.", "In our tests the cohesive energies of 22 transition metals missed by 0.4 eV per atom on average, and a compound carries its elements' errors in proportion.", "The states at the Fermi level are averaged over about 0.1 eV.", "A label such as Ti1 counts that element's sites, in the structure's order.", "The formation energy is relative to ω-Ti (lower in r²SCAN than its usual form), bcc V and antiferromagnetic δ-Mn (lower in r²SCAN than its usual form).", "Our list of phases has no other structure of this formula, so none was compared.", "r²SCAN can give a metal moments that are too large, or that the real one lacks, and can choose the wrong order."], "values": {"formation_energy_eV_per_atom": -0.104, "energy_above_hull_meV_per_atom": 45, "cohesive_energy_eV_per_atom": 4.24, "band_gap_eV": 0.0, "states_at_fermi_level_per_eV_per_atom": 0.77, "unenhanced_sommerfeld_coefficient_mJ_per_K2_per_mol_of_atoms": 1.82, "density_g_per_cm3": 6.25, "volume_Å3_per_atom": 13.62, "magnetic_order": "antiferromagnetic", "kind_of_order_is_decided_in_this_method": true, "net_moment_μB_per_formula_unit": 0.0, "dimensions_of_bonding": 3, "is_polar": false, "nearest_neighbours_Å": {"V–Mn": 2.41, "Ti–Mn": 2.52}, "neighbours": {"Ti1": "8 Mn (4 at 2.63 and 4 at 2.64 Å) and 6 Ti (4 at 2.96 and 2 at 3.00 Å)", "Ti2": "6 Mn (2 at 2.52 and 4 at 2.63 Å), 4 V (2 at 2.77 and 2 at 2.97 Å) and 4 Ti (2 at 2.96 and 2 at 3.00 Å)", "V": "4 Mn (2 at 2.41 and 2 at 3.06 Å), 6 V (4 at 2.64 and 2 at 3.00 Å) and 4 Ti (2 at 2.77 and 2 at 2.97 Å)", "Mn1": "8 Ti (4 at 2.52 and 4 at 2.63 Å) and 6 Mn (2 at 3.00 and 4 at 3.06 Å)", "Mn2": "4 V (2 at 2.41 and 2 at 3.06 Å), 6 Ti (4 at 2.63 and 2 at 2.64 Å) and 4 Mn (2 at 3.00 and 2 at 3.06 Å)"}, "lowest_mixture_of_other_formulas": [{"formula": "TiV2Mn3", "space_group": "P4/mmm", "share_of_atoms": 0.75, "formation_energy_eV_per_atom": -0.199, "structure_is_from": "OQMD"}, {"formula": "Ti", "share_of_atoms": 0.25}], "energy_above_that_mixture_meV_per_atom": 45}, "structure": {"cell": {"a": 3.001, "b": 4.317, "c": 16.821}, "sites": [["Ti", "2a", 0, 0, 0], ["Ti", "4j", 0.5, 0, 0.3799], ["V", "4i", 0, 0, 0.2415], ["Mn", "2c", 0.5, 0.5, 0], ["Mn", "4j", 0.5, 0, 0.1293]], "relaxed_in": "r²SCAN", "before_relaxation": {"source": "a calculated one from the Alexandria database", "space_group": "Immm", "cell": {"a": 2.974, "b": 4.288, "c": 16.732}, "sites": [["Ti", "2a", 0, 0, 0], ["Ti", "4j", 0.5, 0, 0.379], ["V", "4i", 0, 0, 0.24], ["Mn", "2c", 0.5, 0.5, 0], ["Mn", "4j", 0.5, 0, 0.1295]]}}, "notes_on_the_results": {"notes": ["The relaxed crystal is itself among the listed phases, one from Alexandria."]}, "run_times": {"relaxation_and_ground_state": ["The learned potential PET-OMat, first guess at the structure, which DFT may not use (8 atoms): 8 s on 4 vCPUs (AMD EPYC).", "r²SCAN single point, 6 runs (spin-polarised): from 23 s (8 atoms, 80 k-points) to 7.6 min (16 atoms, 200 k-points, light settings) on 4 vCPUs, summing to 31 min.", "r²SCAN single point (16 atoms, 200 k-points, spin-polarised, light settings): 32 s on one H100 GPU.", "r²SCAN single point, 8 runs (16 atoms, spin-polarised, light settings): from 2.1 min (240 k-points) to 8.2 min (200 k-points) on 16 vCPUs (AMD EPYC), summing to 30 min.", "r²SCAN relaxation, 2 runs (spin-polarised): 42 s (8 atoms, 400 k-points, 6 steps) and 4.6 min (16 atoms, 200 k-points, 8 steps) on 4 vCPUs (Intel Xeon 6975P-C).", "r²SCAN relaxation (16 atoms, 450 k-points, spin-polarised, 4 steps): 8 s on one H100 GPU.", "r²SCAN single point, 35 runs: from 5 s (8 atoms, 336 k-points, light settings) to 2.2 min (8 atoms, 336 k-points, spin-polarised, light settings) on 4 vCPUs, summing to 25 min.", "r²SCAN single point, 2 runs (8 atoms, spin-polarised): 14 s (480 k-points, light settings) and 17 s (768 k-points) on 4 vCPUs.", "r²SCAN single point, with its SCF unconverged (16 atoms, 200 k-points, spin-polarised, light settings): 28 min on 4 vCPUs (Intel Xeon Platinum 8488C).", "r²SCAN relaxation, 2 runs (spin-polarised): 5 s (8 atoms, 768 k-points, 5 steps) and 6 s (16 atoms, 196 k-points, 10 steps) on one H100 GPU.", "r²SCAN relaxation, 2 runs (spin-polarised): 25 s (8 atoms, 336 k-points, 10 steps) and 34 s (16 atoms, 384 k-points, 4 steps) on 16 vCPUs.", "r²SCAN relaxation (16 atoms, 196 k-points, spin-polarised, 18 steps): 3.2 min on one H100 GPU.", "r²SCAN single point with band energies (16 atoms, 384 k-points, bands at 208 k-points, spin-polarised): 2.7 min on 4 vCPUs (Intel Xeon 6975P-C).", "Together these used 14 vCPU-hours and 4.0 min of an H100."]}}